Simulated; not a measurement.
{"formula": "MgScGaO4", "space_group": "Imma", "property": "point defect", "of": {"defect": "Ga on Sc's site"}, "method": {"name": "r²SCAN supercell at one k-point, searched from several starting structures in PBEsol, corrected for its size, and set against HSE06's band edges", "program": "VASP 6.6.1, with our DFT code for the band edges and the permittivity, and pydefect 0.10.1 for the correction"}, "notes": ["Charges from +2 to −2 were calculated, in a supercell of 84 atoms whose images lie 10.3 Å apart. There, at one mean-value k-point, away from Γ, VASP relaxed 16 defect structures with PBEsol, and then, with r²SCAN, the best at each charge that the defect held. A relaxation stops, often at its first step in the second functional, once it is predicted to gain under 4 meV more in the first or 8 meV in the second, and that gain is counted. One that runs out of steps may have up to 50 meV left. The size correction (after Kumagai and Oba) uses a static permittivity of 11.2 to 12.2 by axis.", "O₂ is taken as no richer than at 1000 K and 1 bar, and all else is at 0 K.", "An electron that might trap itself beside it wasn't sought. Only the nearest neighbours are listed, so longer bonds may be left out. HSE06 often makes so wide a gap too narrow, by a few tenths of an eV or, in the widest, by over 2 eV, so levels may lie further from one edge or both than is given, and one just inside the true gap may be missed. The edges' error also passes into the formation energies of charged states, and of those with a shallow or localised carrier.", "The remaining notes are on the crystal's structure and ground state.", "The gap in r²SCAN is typically 20 to 30% too narrow, by our tests."], "caution": "Some of these results are doubtful; see the notes after them.", "values": {"host_band_gap_eV": 4.78, "stable_charges": [0], "transition_levels": [], "formation_energy_with_fermi_level_at_valence_band_top_eV": {"0": -0.1}, "formation_energy_with_fermi_level_in_mid_gap_eV": -0.1, "growth_for_these_energies": {"favours_the_defect": "most", "chemical_potentials_from_elements_at_0_K_eV": {"Ga": 0.0, "Sc": -4.24}, "in_equilibrium_with": ["the phases into which the crystal would decompose, in its place", "solid MgO from the Materials Project", "solid Sc₂O₃ from the Materials Project", "solid MgGa₂O₄ from OQMD"]}}, "structure": {"cell": {"a": 5.943, "b": 6.068, "c": 8.454}, "sites": [["Mg", "4c", 0.25, 0.25, 0.25], ["Sc", "4a", 0, 0, 0], ["Ga", "4e", 0, 0.25, 0.6293], ["O", "8h", 0, 0.007, 0.2468], ["O", "8i", 0.2435, 0.25, 0.0031]], "relaxed_in": "r²SCAN", "starting_structure": "a calculated one from the Alexandria database"}, "ground_state": {"method": "r²SCAN", "program": "our DFT code", "energy_above_hull_meV_per_atom": 36, "magnetic_order": "none"}, "notes_on_the_results": {"notes": ["Aligned by the mean electrostatic potential, HSE06's valence-band top lies 0.77 eV below r²SCAN's, and its conduction-band bottom 0.38 eV above r²SCAN's, whose gap is 3.63 eV with the supercell's settings. Unless it is said below, a deep level stays put while those edges move, so its depth changes by that edge's shift.", "At a charge of 0, it has 6 O at 2.01 Å, where Sc had 6 O at 2.09 Å. At a charge of +1 the defect has the localised hole. 76% of its orbital is on one O, with 7% on another O nearby. The first O's 2 bonds to Ga, of 1.90 to 2.00 Å, lengthen by between 0.09 and 0.16 Å, and its 2 bonds to Mg, of 2.08 Å, lengthen by between 0.16 and 0.22 Å.", "These energies put the crystal 36 meV per atom above its competing phases of other formulas, so it is taken as level with them, which narrows the chemical potentials' range or fixes them.", "The following capture's numbers are only for information, and aren't settled, since the energy of one of its two charges isn't. At a charge of +1 the defect can capture an electron from the conduction-band bottom, which frees 4.15 eV. The atoms then move, by 2.4 amu^½ Å in mass-weighted distance, and give 1.31 eV to phonons, so the emission peaks at 2.84 eV. Of that relaxation, 0.37 eV is the correction for the cell's size, mostly for the ions' polarisation beyond it. The motion and its forces are only those within the cell. By the forces that set off that motion, the phonons' mean energy is 53 meV, and so the Huang–Rhys factor is 25. That makes the band 0.62 eV wide at half its height in the cold, and 0.71 eV at 300 K. The two states' parabolas cross 1.5 eV up, which is the classical barrier to capture without light. Any error in HSE06's gap passes into these energies.", "A hole traps itself beside it by 0.63 eV, and in the perfect crystal by 0.59 eV, so the defect hardly binds it, and the energy and levels at a charge of +1 aren't counted.", "These numbers aren't settled, and are only for information. With the Fermi level at the valence-band top, the formation energy came out at 1.03 eV at a charge of +2 and −0.73 eV at +1. A localised carrier's energy is from an orbital of the distorted cell without it, and moves with its band edge from r²SCAN to HSE06. Counted from the valence-band top, the runs put the level (+1/0) at 0.63 eV."], "on_the_method": {"known_error": "This sort of defect wasn't checked systematically, but donors' levels deeper than 0.1 eV were 0.4 eV from measured ones on average, and anion vacancies' 0.6 eV; formation energies were 0.5 eV off for Schottky and Frenkel pairs, nearly all in halides, and a like calculation of neutral oxygen vacancies was 0.8 eV off."}}, "run_times": {"this_property": ["Our DFT code, r²SCAN single point (14 atoms, 4×4×4 k-mesh): 8 s on 4 vCPUs (Intel Xeon).", "Our DFT code, HSE06 single point with band energies (14 atoms, 45 k-points, bands at 2 k-points): 18 s on 16 vCPUs (AMD EPYC).", "Our DFT code, r²SCAN single point with band energies (14 atoms, 5×5×5 k-mesh, bands at 4 k-points): 10 s on 4 vCPUs (Intel Xeon).", "Our DFT code, r²SCAN DFPT Γ-point phonons, permittivity and Born charges with their ground state (14 atoms, 4×4×4 k-mesh, further k-points of its own for the field's response): 21 s on 16 vCPUs (AMD EPYC).", "pydefect, finite-size charge corrections, 18 runs: 1 to 4 s each on 4 vCPUs (AMD EPYC), summing to 34 s.", "Its runs, timed or not, include those on the perfect crystal, and any on an element, but not those behind its hull of competing phases."]}}